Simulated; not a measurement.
{"what": "The least recoil energy that knocks OH off a surface, as in sputtering and in the ion step of plasma atomic layer etching", "surface": "hydroxylated α-Al₂O₃(0001), with 15.3 bridging OH per nm²", "kick": "It's given to the group OH, led by its O, along the outward normal. All its atoms get the same velocity, whereas a real collision usually hits one. Of a recoil of the O alone, only 94% would be the motion of the group as a whole, so its threshold could be quite different.", "series": "Other records change the material, its ending, the modifier, its coverage, the kicked atoms or the angle.", "method": "Born–Oppenheimer molecular dynamics in plane-wave PAW DFT, with r²SCAN in VASP, a cutoff of 400 eV and no dipole correction. It has Γ alone, Gaussian smearing of 0.08 eV, whose free energy it follows, and the PAW files Al, H and O.", "search": "The kicked atoms are given one common velocity, and the rest start still, at 0 K. Velocity Verlet moves them on VASP's forces, with no thermostat and a time step that keeps each move under about 0.1 Å. As bonds stretch, the electrons are solved again from spin-polarised starts, and a lower state is taken. A trial near the threshold then goes back to about where that state became the lower. The energy that it still gains is added to the outward motion of the kicked atoms and their ligands. A trial ends once the leading atom has turned back, or has come clear, with whatever it carries, by 2.5 Å more than the covalent radii's sum and at least 4 Å, or by 0.8 Å less once it's over the whole slab and pulled by under 0.2 eV/Å. One that does neither in 1.6 ps or 700 steps, or that nears the slab's next image, counts as not leaving. One that is clear counts as leaving if it has energy to spare. That is its kinetic energy along the normal, less the binding that remains and the numerical drift of the total energy, of which a hot molecule, or one with atoms that weren't kicked, is charged only its rise's share. The binding comes from the slab and the fragment calculated apart, each neutral and as it stands. Kicks are tried until one that takes it off and one that doesn't lie within 6%. That assumes that a stronger kick never does less, which can fail where the atom runs into others or can take them with it. Where that seemed likely, a weaker kick was tried too.", "limits": "This is one site and one direction, and counts only the first flight. What leaves is taken to be neutral, and the electrons stay in their lowest state that was found. Their total spin is free to change, which a real flight may be too quick for, and would then cost more. There are no vibrations, which would spread the threshold, and no spin–orbit coupling, which would lower it for a heavy open-shell atom. It isn't the ion energy at which sputtering begins, since an ion passes on only part of its energy, and that has to be turned outwards.", "check_against_measurements": "Three thresholds in r²SCAN were checked against electron-beam damage. A threshold's largest part is the energy to free an atom, which was checked by 24 elements' cohesive energies, without zero-point or spin–orbit terms. In r²SCAN those are a mean of 0.36 eV (6%) off, and the differences between elements 0.51 eV (25%), of which 94% have the right sign. The three thresholds meet the marks that were set beforehand, and those differences miss theirs, of 20%. Neither check has a surface of this sort, so it's unchecked.", "slab": "Al₄₉H₂₁O₈₄, over 137 Å². The slab was cut from the bulk crystal, with 4 Al–O₃–Al layers, of which the lowest is held. Each outer Al was replaced by three H. Its back is bare and relaxed. Its lattice is r²SCAN+rVV10's, from our DFT code. Its free atoms were relaxed in r²SCAN in VASP, to a largest force of 0.03 eV/Å.", "threshold_in_r²SCAN": {"eV": 8.49, "between_eV": [8.114, 8.56], "found": "where the spare energy vanishes, by interpolation", "the_O_leaves_just_above_it_as": "OH", "ratio_to_the_frozen_removal_energy": 1.26}, "doubts": ["Some of these results are doubtful; see the notes after them."], "the_kicked_atoms": {"about": "In r²SCAN, before the kick. Bonds are judged by distance, up to 1.25 times the covalent radii's sum, but none is counted between a compound's cations, and only one for an H on a non-metal. Bader's charges scatter by about 0.1 e between like atoms.", "kicked_mass_Da": 17.0, "depth_of_the_O_under_the_highest_atom_Å": 0.86, "bonds_to_the_rest_Å": {"O–Al": [1.81, 1.92]}, "bonds_within_the_group_Å": {"O–H": [0.97]}, "Bader_charges_e": {"the_kicked_O": -1.52, "the_whole_group": -0.85, "mean_of_the_atoms_that_hold_it": {"Al": 2.5}}, "the_slab's_gap_on_these_k_points_eV": 5.17}, "frozen_removal_energy": {"about": "The energy to take the kicked atoms far away with every atom frozen, theirs and the slab's, as single points on the r²SCAN structure. The slab and the free atoms are each neutral, and each the lowest that a few starting spins led to. The other methods start from r²SCAN's electronic states, and only rVV10 has long-range dispersion. Nothing relaxes, so it's more than a desorption energy.", "eV": {"r²SCAN": 6.75, "r²SCAN+rVV10": 6.88, "PBEsol": 6.91, "RPBE": 5.89, "HSE06": 6.54}, "the_methods": "agree that it costs energy", "spread_eV": 1.02, "spread_%_of_r²SCAN's": 15.1, "moments_in_r²SCAN_μB": {"free OH": 1, "the slab that is left": 1.0}}, "trials_in_r²SCAN": [{"kick_eV": 8.114, "outcome": "OH comes clear, but would fall back", "after_fs": 71, "steps_calculated": 60, "highest_rise_of_the_group's_centre_Å": 4.41, "kinetic_energy_along_the_normal_eV": 1.54, "binding_that_remains_eV": 1.76, "spare_eV": -0.38, "drift_of_the_total_energy_%_of_the_kick": 1.9}, {"kick_eV": 8.56, "outcome": "OH leaves", "after_fs": 65, "steps_calculated": 57, "highest_rise_of_the_group's_centre_Å": 4.33, "kinetic_energy_along_the_normal_eV": 2.04, "binding_that_remains_eV": 1.8, "spare_eV": 0.07, "drift_of_the_total_energy_%_of_the_kick": 1.9}, {"kick_eV": 9.031, "outcome": "OH leaves", "after_fs": 61, "steps_calculated": 56, "highest_rise_of_the_group's_centre_Å": 4.36, "kinetic_energy_along_the_normal_eV": 2.49, "binding_that_remains_eV": 1.79, "spare_eV": 0.56, "drift_of_the_total_energy_%_of_the_kick": 1.7}, {"kick_eV": 9.747, "outcome": "OH leaves", "after_fs": 56, "steps_calculated": 54, "highest_rise_of_the_group's_centre_Å": 4.34, "kinetic_energy_along_the_normal_eV": 3.22, "binding_that_remains_eV": 1.81, "spare_eV": 1.27, "drift_of_the_total_energy_%_of_the_kick": 1.6}], "the_slowest_flight_that_left": {"about": "In r²SCAN, after the kick of 8.56 eV. The rise, the kinetic energy and the pull are along the normal, for the centre of mass of the kicked atoms with any ligands that hung on them, less any that have broken away. Their moment is that within the PAW spheres, which hold only part of it.", "columns": ["fs", "rise_Å", "kinetic_energy_eV", "the_cell's_potential_energy_eV", "pull_back_eV_per_Å", "moment_μB"], "rows": [[5.57, 0.54, 7.57, 0.99, 2.82, 0.0], [11.6, 1.07, 6.13, 2.28, 2.44, 0.0], [17.11, 1.51, 5.15, 3.08, 2.01, 0.0], [24.38, 2.03, 4.22, 3.8, 1.53, 0.0], [32.21, 2.55, 3.53, 4.34, 1.17, 0.0], [39.7, 3.01, 3.06, 4.77, 0.93, 0.0], [49.03, 3.54, 2.61, 5.17, 0.8, 0.0], [57.86, 4.0, 2.26, 5.42, 0.7, 0.0]], "hardest_pull_eV_per_Å": 2.86, "at_a_rise_of_Å": 0.63, "as_OH_comes_clear": {"angle_from_the_normal_deg": 13, "kinetic_energy_of_its_sideways_motion_eV": 0.11, "kinetic_energy_of_its_rotation_and_vibration_eV": 0.05, "kinetic_energy_of_the_slab_eV": 0.84, "largest_move_of_an_atom_of_the_slab_Å": 1.39}}, "tests_of_the_method": {"The frozen removal energy in r²SCAN on a shifted 2×2 mesh": {"eV": 6.76, "difference_eV": 0.01, "difference_%": 0.1}, "The whole search in PBEsol, on the slab relaxed in it at the same lattice": {"eV": 8.5, "difference_eV": 0.02, "difference_%": 0.2, "between_eV": [8.247, 8.701]}, "The whole search in RPBE, on the slab relaxed in it at the same lattice": {"eV": 7.44, "difference_eV": -1.05, "difference_%": -12.4, "between_eV": [7.07, 7.459]}}, "structure": {"about": "In Å, with atoms counted from 0.", "cell": [[12.576, 0.0, 0.0], [-6.288, 10.891, 0.0], [0.0, 0.0, 21.5]], "symbols": ["Al", "Al", "Al", "Al", "Al", "Al", "Al", "O", "O", "O", "O", "O", "O", "O", "O", "O", "O", "O", "O", "O", "O", "O", "O", "O", "O", "O", "O", "O", "Al", "Al", "Al", "Al", "Al", "Al", "Al", "Al", "Al", "Al", "Al", "Al", "Al", "Al", "O", "O", "O", "O", "O", "O", "O", "O", "O", "O", "O", "O", "O", "O", "O", "O", "O", "O", "O", "O", "O", "Al", "Al", "Al", "Al", "Al", "Al", "Al", "Al", "Al", "Al", "Al", "Al", "Al", "Al", "O", "O", "O", "O", "O", "O", "O", "O", "O", "O", "O", "O", "O", "O", "O", "O", "O", "O", "O", "O", "O", "Al", "Al", "Al", "Al", "Al", "Al", "Al", "Al", "Al", "Al", "Al", "Al", "Al", "Al", "O", "O", "O", "O", "O", "O", "O", "O", "O", "O", "O", "O", "O", "O", "O", "O", "O", "O", "O", "O", "O", "H", "H", "H", "H", "H", "H", "H", "H", "H", "H", "H", "H", "H", "H", "H", "H", "H", "H", "H", "H", "H"], "positions": [[0.001, 0.0, 2.0], [-0.897, 4.668, 2.0], [-1.796, 9.335, 2.0], [3.594, 3.112, 2.0], [2.696, 7.78, 2.0], [8.085, 1.556, 2.0], [7.187, 6.224, 2.0], [-3.37, 9.925, 2.137], [2.019, 3.702, 2.137], [1.121, 8.369, 2.137], [6.511, 2.146, 2.137], [5.612, 6.814, 2.137], [11.002, 0.59, 2.137], [-2.472, 5.258, 2.137], [3.871, 1.453, 2.137], [2.972, 6.121, 2.137], [2.074, 10.788, 2.137], [7.464, 4.565, 2.137], [6.565, 9.233, 2.137], [-0.621, 3.009, 2.137], [-1.519, 7.677, 2.137], [1.299, 1.069, 2.137], [0.401, 5.737, 2.137], [-0.498, 10.404, 2.137], [4.892, 4.181, 2.137], [3.994, 8.848, 2.137], [9.383, 2.625, 2.137], [-4.091, 7.293, 2.137], [0.899, 2.594, 3.002], [0.001, 7.261, 3.002], [5.39, 1.038, 3.002], [4.492, 5.705, 3.002], [3.594, 10.373, 3.002], [8.984, 4.149, 3.002], [-4.49, 8.817, 3.002], [2.696, 0.519, 3.279], [1.798, 5.187, 3.28], [0.899, 9.855, 3.28], [6.288, 3.631, 3.279], [5.39, 8.298, 3.279], [10.78, 2.075, 3.279], [-2.695, 6.743, 3.28], [0.614, 4.045, 4.276], [-0.284, 8.712, 4.275], [5.105, 2.489, 4.275], [4.207, 7.156, 4.276], [9.596, 0.933, 4.275], [8.698, 5.6, 4.275], [-4.775, 10.268, 4.275], [-0.216, 1.621, 4.278], [-1.114, 6.288, 4.278], [4.276, 0.065, 4.278], [3.377, 4.732, 4.278], [2.479, 9.4, 4.278], [7.868, 3.176, 4.278], [6.97, 7.844, 4.278], [2.298, 2.116, 4.275], [1.399, 6.783, 4.275], [6.789, 0.56, 4.275], [5.891, 5.227, 4.275], [4.992, 9.895, 4.275], [10.382, 3.672, 4.275], [-3.092, 8.339, 4.275], [-6.287, 10.89, 5.152], [-0.897, 4.667, 5.153], [-1.795, 9.334, 5.152], [3.595, 3.11, 5.153], [2.696, 7.777, 5.153], [8.085, 1.555, 5.153], [7.188, 6.222, 5.152], [0.895, 2.594, 5.61], [-0.003, 7.261, 5.61], [5.387, 1.038, 5.61], [4.489, 5.705, 5.61], [3.589, 10.373, 5.611], [8.979, 4.149, 5.61], [-4.494, 8.817, 5.611], [-0.624, 3.233, 6.462], [-1.523, 7.9, 6.462], [3.867, 1.677, 6.462], [2.969, 6.344, 6.462], [8.358, 0.121, 6.462], [7.46, 4.788, 6.462], [6.562, 9.456, 6.462], [1.112, 0.964, 6.464], [0.214, 5.631, 6.465], [-0.684, 10.298, 6.464], [4.705, 4.075, 6.464], [3.807, 8.742, 6.465], [9.196, 2.519, 6.465], [8.298, 7.186, 6.464], [2.202, 3.59, 6.467], [1.304, 8.257, 6.467], [6.693, 2.034, 6.467], [5.795, 6.701, 6.467], [11.184, 0.478, 6.467], [-2.29, 5.145, 6.467], [-3.187, 9.813, 6.467], [2.696, 0.517, 7.391], [1.797, 5.185, 7.391], [0.899, 9.852, 7.391], [6.288, 3.628, 7.391], [5.391, 8.296, 7.391], [10.78, 2.073, 7.391], [-2.694, 6.741, 7.391], [12.553, 0.02, 7.722], [-0.921, 4.688, 7.723], [-1.819, 9.355, 7.722], [3.57, 3.132, 7.723], [2.672, 7.799, 7.723], [8.061, 1.576, 7.723], [7.164, 6.243, 7.722], [2.45, 1.998, 8.612], [1.551, 6.666, 8.612], [6.941, 0.442, 8.612], [6.043, 5.109, 8.612], [5.145, 9.777, 8.612], [-2.041, 3.554, 8.612], [-2.94, 8.222, 8.612], [-4.77, 10.44, 8.569], [0.619, 4.216, 8.57], [-0.279, 8.882, 8.569], [5.11, 2.659, 8.57], [4.212, 7.327, 8.57], [9.602, 1.104, 8.57], [8.704, 5.771, 8.57], [-2.217, 10.878, 8.626], [3.173, 4.655, 8.626], [2.274, 9.322, 8.626], [7.664, 3.099, 8.626], [6.766, 7.766, 8.625], [-0.421, 1.543, 8.625], [-1.319, 6.211, 8.626], [2.84, 1.713, 9.446], [1.94, 6.381, 9.447], [7.329, 0.158, 9.447], [6.432, 4.826, 9.447], [5.534, 9.493, 9.446], [-1.652, 3.269, 9.447], [-2.552, 7.938, 9.447], [0.792, 4.461, 9.482], [-0.107, 9.128, 9.481], [5.283, 2.906, 9.481], [4.384, 7.574, 9.482], [9.774, 1.35, 9.482], [8.876, 6.017, 9.482], [-4.599, 10.686, 9.481], [0.333, 2.161, 8.656], [-0.565, 6.829, 8.657], [4.825, 0.605, 8.656], [3.927, 5.274, 8.656], [3.028, 9.941, 8.656], [8.418, 3.717, 8.656], [7.519, 8.384, 8.656]], "held_atoms": [0, 1, 2, 3, 4, 5, 6, 7, 8, 9, 10, 11, 12, 13, 14, 15, 16, 17, 18, 19, 20, 21, 22, 23, 24, 25, 26, 27, 28, 29, 30, 31, 32, 33, 34], "kicked_atoms": [126, 149], "direction_of_the_kick": [0, 0, 1], "moves_of_over_0.2_Å_by_the_end_of_the_trial_at_8.56_eV": {"Al 98": [-0.13, 0.09, -0.19], "O 112": [0.37, -0.25, 0.07], "O 121": [-0.1, 0.17, 0.18], "O 126": [-0.25, -0.47, 4.3], "H 133": [0.18, -0.08, 0.18], "H 135": [-0.24, 0.14, 0.13], "H 136": [-0.25, -0.03, 0.02], "H 139": [-0.02, 0.24, 0.13], "H 141": [-0.29, 0.05, 0.23], "H 142": [0.2, -1.09, -0.84], "H 149": [-0.39, -0.54, 4.81]}}, "notes_on_the_results": {"doubts": ["At 8.56 eV, OH came clear with no moment, though it has an odd number of electrons when neutral. So it's probably an ion there, and the binding that remains, 1.80 eV (21% of the kick), includes the cost of making it neutral. As an ion, it may leave after a weaker kick."]}, "run_times": ["r²SCAN relaxation in VASP (154 atoms): 444 s on 32 vCPUs (AMD EPYC).", "single point in VASP (r²SCAN), 8 runs (152 to 154 atoms): 85 to 499 s each on 32 vCPUs (AMD EPYC, Intel Xeon).", "single points of a free atom or molecule in VASP, in several spin states (r²SCAN), 5 runs (2 atoms): 41 to 80 s each on 16 vCPUs (AMD EPYC, Intel Xeon).", "a leg of a r²SCAN trajectory in VASP, 7 runs (154 atoms): 154 to 4,662 s each on 32 vCPUs (AMD EPYC, Intel Xeon).", "PBEsol relaxation in VASP (154 atoms): 331 s on 32 vCPUs (AMD EPYC).", "a leg of a PBEsol trajectory in VASP, 2 runs (154 atoms): 1,765 to 3,272 s each on 32 vCPUs (AMD EPYC, Intel Xeon).", "single point in VASP (PBEsol), 2 runs (152 atoms): 164 to 646 s each on 32 vCPUs (AMD EPYC, Intel Xeon).", "single points of a free atom or molecule in VASP, in several spin states (PBEsol), 2 runs (2 atoms): 28 to 30 s each on 16 vCPUs (AMD EPYC, Intel Xeon).", "RPBE relaxation in VASP (154 atoms): 769 s on 32 vCPUs (AMD EPYC).", "a leg of a RPBE trajectory in VASP, 4 runs (154 atoms): 1,995 to 2,787 s each on 32 vCPUs (AMD EPYC, Intel Xeon).", "single point in VASP (RPBE), 4 runs (152 atoms): 154 to 215 s each on 32 vCPUs (AMD EPYC, Intel Xeon).", "single points of a free atom or molecule in VASP, in several spin states (RPBE), 4 runs (2 atoms): 22 to 39 s each on 16 vCPUs (AMD EPYC).", "single points in VASP (r²SCAN, r²SCAN+rVV10, PBEsol, RPBE), 2 runs (152 to 154 atoms): 183 to 316 s each on 32 vCPUs (AMD EPYC).", "single points of a free atom or molecule in VASP, in several spin states (r²SCAN, r²SCAN+rVV10, PBEsol, RPBE) (2 atoms): 62 s on 16 vCPUs (AMD EPYC).", "r²SCAN single point in VASP, with Bader's charges by critic2 (154 atoms): 160 s on 32 vCPUs (AMD EPYC).", "single points in VASP (r²SCAN, HSE06), 2 runs (152 to 154 atoms): 647 to 1,195 s each on 32 vCPUs (AMD EPYC).", "single points of a free atom or molecule in VASP, in several spin states (r²SCAN, HSE06) (2 atoms): 62 s on 16 vCPUs (AMD EPYC)."]}